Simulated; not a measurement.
{"material": "amorphous Si₃₈Al₅Te₅₇ oxide", "family": "optical oxide films and glasses", "design": {"base": "Te", "second": "Si", "second_percent": 38, "third": "Al", "third_percent": 5, "fourth": null, "fourth_percent": 0}, "nominal_atomic_percent": {"Al": 1.68, "O": 66.39, "Si": 12.77, "Te": 19.16}, "method": "One cell of this glass, which learned potentials quenched from the melt and DFT then relaxed. One cell's values scatter about the glass's. Springs kept the hot anions from pairing. So fast a quench leaves more disorder than a real glass has, and the composition may really crystallise or unmix. VASP then calculated the cells in r²SCAN+rVV10 at one k-point, without spin. A cell counts as relaxed if no force is over 0.15 eV/Å. A learned potential proposes how the ions follow a strain or a field, and directions in which it slides are pinned. That can leave one cell's modulus a fifth too high. The moduli are Voigt's averages, an upper bound. Neighbours are counted within 1.32 times the cation's usual distance to its three nearest anions, and their means are over the cations. The mean bond length averages each kind of bond's median. The formation energy is from the elements' crystals and molecules, whose runs had their own cutoff and k-meshes, with no correction. The electrons' responses are plain r²SCAN's. The spectrum is of independent electrons on a finer mesh, with the empty bands raised by HSE06's shift. Tauc's line is fitted where α is 30,000 to 200,000 per cm, and no gap is given where it ends well below the cells' lowest transitions. The index is at 633 nm, from ε∞ in a finite field, with that spectrum's dispersion.", "check_against_measurements": {"summary": "Against measurements on dense films and bulk glasses of oxides and oxynitrides, this method's mean error, and its root-mean-square error in a change, were: density 1% low and 5% (45 cases); Young's modulus 18% low and 21% (29 cases); index 1% high and 3% (34 cases); dielectric constant κ 3% low and 37% (76 cases); Tauc gap 13% low and 23% (31 cases, and 1 with no value). Over amorphous materials of all sorts, they were 1% high and 2% for 50 bond lengths, and 1% high and 13% for 53 coordination numbers. No formation energy or thermal conductivity was compared.", "properties": {"density": {"bar": "met", "least_change_taken_as_resolved": "12%"}, "Young's modulus": {"bar": "missed, with an error in a change of 21% (23% among films), against a bar of 11% and 64% for predicting no change", "least_change_taken_as_resolved": "26%"}, "refractive index": {"bar": "missed, with an error in a change of 4.1% among films, against a bar of 3.5% and 19% for predicting no change", "least_change_taken_as_resolved": "7%"}, "dielectric constant κ": {"bar": "missed, with an error in a change of 37% (45% among films), against a bar of 15% and 90% for predicting no change", "least_change_taken_as_resolved": "57%"}, "Tauc gap": {"bar": "missed, with an error in a change of 23%, against a bar of 9% and 39% for predicting no change", "least_change_taken_as_resolved": "26%"}, "mean bond length": {"bar": "missed, with an error in a change of 2.7% among films, against a bar of 2% and 22% for predicting no change", "least_change_taken_as_resolved": "4%"}, "mean coordination number": {"bar": "missed, with an error in a change of 13% (15% among films), against a bar of 10% and 69% for predicting no change", "least_change_taken_as_resolved": "17%"}}}, "atoms_in_the_cell": {"Al": 2, "O": 67, "Si": 13, "Te": 19}, "density_g_per_cm3": 4.212, "youngs_modulus_gpa": 49.138, "mean_coordination": 3.912, "mean_bond_length_angstrom": 1.8, "formation_energy_ev_per_atom": -1.914, "static_dielectric_constant": 11.014, "refractive_index": 1.861, "tauc_gap_ev": 4.224, "bulk_modulus_gpa": 29.703, "shear_modulus_gpa": 20.068, "electronic_dielectric_constant": 3.324, "hse06_gap_between_levels_at_gamma_ev": 4.225, "failures": [], "structure_from_the_learned_potential": {"cubic_cell_side_angstrom": 11.428, "positions_angstrom": {"Al": [[2.833, 5.484, 7.197], [9.359, 1.953, 8.478]], "O": [[2.201, 1.769, 0.889], [7.816, 1.256, 8.1], [10.203, 10.374, 2.825], [1.6, 0.69, 9.075], [7.527, 6.703, 4.469], [1.558, 9.148, 9.686], [0.764, 8.749, 3.292], [0.315, 9.235, 0.743], [2.462, 10.769, 0.039], [5.736, 10.576, 0.732], [5.925, 4.634, 10.968], [4.589, 6.466, 3.338], [7.855, 9.089, 2.075], [8.83, 6.57, 1.907], [5.639, 2.11, 6.801], [10.354, 8.858, 9.669], [3.672, 11.168, 2.299], [7.839, 9.402, 4.661], [2.521, 7.311, 7.557], [7.071, 4.756, 2.986], [10.675, 1.228, 7.556], [9.112, 10.405, 6.907], [1.667, 5.026, 5.976], [1.109, 11.216, 2.289], [10.899, 4.7, 1.911], [4.778, 1.632, 0.39], [1.698, 6.791, 10.807], [9.274, 3.699, 8.436], [3.948, 6.24, 0.815], [4.096, 4.284, 7.769], [8.819, 3.87, 0.323], [9.685, 1.412, 10.082], [0.489, 7.816, 5.708], [7.266, 1.095, 11.221], [5.886, 2.267, 3.576], [10.27, 5.159, 5.762], [6.728, 4.899, 8.019], [9.09, 6.51, 8.517], [8.897, 10.516, 11.142], [2.978, 2.08, 3.226], [4.352, 8.65, 1.948], [8.336, 7.918, 11.244], [10.029, 7.346, 4.046], [7.52, 7.936, 6.803], [4.093, 8.76, 10.319], [9.609, 1.215, 1.125], [2.019, 4.28, 1.923], [1.763, 5.055, 8.666], [8.001, 9.114, 8.989], [3.187, 3.872, 10.966], [5.541, 8.137, 5.172], [8.71, 2.694, 3.218], [5.889, 10.328, 3.315], [0.301, 10.082, 7.7], [5.895, 10.778, 7.17], [3.488, 10.395, 8.083], [6.341, 7.095, 1.34], [9.483, 1.011, 5.172], [3.013, 7.989, 4.823], [4.226, 5.972, 5.972], [2.54, 1.015, 6.349], [0.932, 6.154, 3.513], [8.038, 0.206, 3.066], [10.864, 5.184, 10.454], [0.452, 3.557, 4.022], [5.335, 11.397, 9.77], [4.004, 3.415, 5.237]], "Si": [[0.816, 4.67, 2.879], [8.913, 9.127, 10.364], [7.145, 8.068, 5.253], [0.198, 7.469, 4.106], [7.508, 10.122, 3.248], [2.387, 0.223, 1.402], [8.834, 0.705, 11.24], [5.751, 0.517, 11.273], [4.368, 7.083, 4.811], [4.906, 10.169, 2.055], [7.831, 7.675, 1.324], [0.189, 9.858, 2.243], [4.831, 7.086, 1.859]], "Te": [[8.93, 5.726, 3.62], [2.279, 8.747, 0.007], [10.643, 11.309, 6.237], [7.002, 0.684, 6.534], [0.347, 10.619, 9.511], [9.191, 8.32, 7.661], [2.068, 8.676, 6.355], [0.584, 6.323, 9.377], [3.191, 0.949, 8.069], [8.128, 4.996, 9.25], [9.824, 0.977, 3.102], [5.458, 4.132, 6.453], [5.075, 9.676, 8.934], [10.626, 3.685, 0.274], [0.167, 3.911, 5.92], [3.511, 3.094, 1.361], [7.114, 3.057, 2.249], [4.236, 1.682, 4.52], [4.318, 5.348, 10.5]]}}, "structure_relaxed_by_dft": {"cubic_cell_side_angstrom": 11.557, "positions_angstrom": {"Al": [[2.824, 5.64, 7.232], [9.466, 1.804, 8.551]], "O": [[2.216, 1.816, 1.045], [8.041, 0.836, 8.173], [10.252, 10.472, 2.846], [1.826, 0.522, 8.868], [7.672, 6.84, 4.362], [1.613, 9.239, 9.832], [0.782, 8.912, 3.316], [0.266, 9.348, 0.8], [2.368, 10.885, 0.083], [5.763, 10.81, 0.793], [5.919, 4.751, 10.959], [4.766, 6.695, 3.313], [7.859, 9.218, 2.157], [8.905, 6.74, 1.871], [6.297, 2.736, 7.614], [10.545, 9.026, 9.792], [3.645, 11.336, 2.318], [7.758, 9.491, 4.77], [2.621, 7.469, 7.487], [7.228, 4.842, 2.96], [10.77, 0.918, 7.72], [9.394, 10.12, 6.876], [1.536, 4.953, 6.239], [1.051, 11.371, 2.325], [11.158, 4.933, 1.829], [4.758, 1.696, 0.393], [1.391, 6.937, 11.121], [9.224, 3.512, 8.168], [3.995, 6.342, 0.833], [4.213, 4.639, 7.903], [9.0, 3.98, 0.443], [9.706, 1.593, 10.252], [0.603, 7.927, 5.693], [7.256, 1.159, 11.29], [5.895, 2.562, 3.802], [10.336, 5.331, 5.784], [6.897, 5.289, 7.835], [9.245, 6.361, 8.757], [8.906, 10.737, 11.033], [3.007, 2.265, 3.52], [4.349, 8.807, 1.847], [8.476, 8.176, 11.401], [10.213, 7.45, 3.992], [7.871, 7.827, 6.803], [4.269, 8.785, 10.454], [9.511, 1.136, 1.197], [2.128, 4.348, 2.046], [1.93, 5.352, 8.876], [8.202, 9.032, 9.007], [3.194, 3.952, 11.216], [5.661, 7.964, 5.472], [8.711, 2.643, 3.393], [5.82, 10.39, 3.364], [0.413, 10.023, 7.711], [5.578, 0.046, 7.094], [3.647, 10.335, 8.161], [6.398, 7.282, 1.227], [9.501, 0.772, 5.304], [3.181, 8.228, 4.784], [3.988, 5.913, 5.764], [2.807, 0.532, 6.129], [1.042, 6.298, 3.541], [8.004, 0.151, 3.195], [11.145, 4.898, 10.431], [0.373, 3.755, 4.03], [5.265, 11.516, 9.941], [4.226, 2.806, 5.983]], "Si": [[0.872, 4.822, 2.89], [9.067, 9.278, 10.4], [7.266, 8.06, 5.343], [0.25, 7.594, 4.113], [7.443, 10.197, 3.355], [2.34, 0.234, 1.432], [8.831, 0.77, 11.335], [5.741, 0.587, 11.402], [4.408, 7.143, 4.823], [4.881, 10.32, 2.054], [7.897, 7.857, 1.303], [0.137, 10.013, 2.31], [4.9, 7.259, 1.803]], "Te": [[9.063, 5.869, 3.541], [2.064, 8.851, 0.081], [10.764, 11.251, 6.258], [6.988, 1.183, 6.694], [0.491, 10.762, 9.429], [9.446, 8.251, 7.758], [2.177, 8.831, 6.312], [0.523, 6.343, 9.566], [3.477, 0.732, 7.859], [8.188, 4.842, 9.129], [9.771, 0.918, 3.167], [5.55, 4.286, 6.631], [5.171, 9.739, 9.182], [10.775, 3.698, 0.376], [11.552, 3.984, 5.916], [3.548, 3.142, 1.419], [7.131, 3.082, 2.425], [4.265, 1.506, 4.601], [4.282, 5.448, 10.645]]}}, "run_times": ["melt and quench on the learned potential PET-MAD-S 1.6 (with VASP's single points, to correct its pressure), 6 runs (98 to 101 atoms): 7,503 to 12,823 s each on 4 vCPUs (AMD EPYC).", "r²SCAN+rVV10 relaxation in VASP, 6 runs (98 to 101 atoms): 302 to 1,794 s each on 16 vCPUs (AMD EPYC, Intel Xeon).", "r²SCAN response to a field in VASP, 4 runs (98 to 101 atoms): 766 to 1,482 s each on 16 vCPUs (AMD EPYC, Intel Xeon).", "r²SCAN+rVV10 force constants in VASP, 4 runs (98 to 101 atoms): 327 to 571 s each on 16 vCPUs (AMD EPYC, Intel Xeon).", "r²SCAN+rVV10 elastic constants in VASP, 6 runs (98 to 101 atoms): 648 to 1,646 s each on 16 vCPUs (AMD EPYC, Intel Xeon).", "HSE06 levels in VASP, 4 runs (98 to 101 atoms): 184 to 259 s each on 16 vCPUs (AMD EPYC, Intel Xeon).", "r²SCAN optical spectrum in VASP, 4 runs (98 to 101 atoms): 511 to 678 s each on 16 vCPUs (AMD EPYC, Intel Xeon).", "r²SCAN response to a field in VASP (again, by damped steps, as the Born charges had missed their sum rule) (98 atoms): 2,299 s on 16 vCPUs (AMD EPYC)."]}